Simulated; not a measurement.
{"formula": "Sc3GaO6", "space_group": "R-3", "property": "point defect", "of": {"defect": "Mg on Ga's site", "site": ["Ga", "3b", 0, 0, 0.5]}, "method": {"name": "HSE06 supercell at one k-point, with the atoms held where r²SCAN left them after a search in PBEsol, and corrected for its size", "program": "VASP 6.6.1, with our DFT code for the band gap and the permittivities, and pydefect 0.10.1 for the correction", "known_error": "Only two deep acceptors' levels were checked, which were 0.06 and 0.13 eV deeper than measured; it binds localised holes less deeply than our study in r²SCAN, by up to 2 eV in the widest gaps."}, "notes": ["This Mg has no valence electron left to give once the defect's charge is −1, so at +1 the further holes are on the host's atoms, some of which may have formed a new bond. Only the nearest neighbours are listed, so longer bonds may be left out.", "The remaining notes are on the crystal's structure and ground state.", "The gap in r²SCAN is typically 20 to 30% too narrow, by our tests."], "caution": "Some of these results are doubtful; see the notes after them.", "structure": {"cell": {"a": 8.773, "c": 10.228}, "sites": [["Sc", "18f", 0.0421, 0.2673, 0.2057], ["Ga", "3a", 0, 0, 0], ["Ga", "3b", 0, 0, 0.5], ["O", "18f", 0.0253, 0.2077, 0.4006], ["O", "18f", 0.0272, 0.1867, 0.8791]], "relaxed_in": "r²SCAN", "starting_structure": "a calculated one from the Alexandria database"}, "values": {"host_band_gap_eV": 6.26, "stable_charges": [1, 0, -1], "further_charges_may_be_stable": true, "transition_levels": [{"charges": "+1/0", "above_valence_band_eV": 0.52, "below_conduction_band_eV": 5.74}, {"charges": "0/-1", "above_valence_band_eV": 0.58, "below_conduction_band_eV": 5.68}]}, "ground_state": {"method": "r²SCAN", "program": "our DFT code", "energy_above_hull_meV_per_atom": 11, "magnetic_order": "none"}, "notes_on_the_results": {"notes": ["Charges from +1 to −1 were calculated, in a supercell of 80 atoms whose images lie 10.2 Å apart. There, at one mean-value k-point, away from Γ, VASP relaxed eight defect structures with PBEsol, and then, with r²SCAN, the best at each charge that the defect held. A relaxation stops, often at its first step in the second functional, once it is predicted to gain under 4 meV more in the first or 8 meV in the second, and that gain is counted. One that runs out of steps may have up to 50 meV left. The size correction (after Kumagai and Oba) uses a static permittivity of 12.9 to 14.4 by axis. Of two sites it is on the one that is lowest at a charge of −1, by 0.19 eV in PBEsol. Its other charges were started only there, and on another site its levels may differ.", "VASP then ran HSE06 on three of the defect's structures and on the perfect cell, with the atoms held. Those are the states that were stable in r²SCAN or might become so, and the hybrid hasn't tested any other charge. The valence-band top is the perfect cell's highest level, moved by r²SCAN's step from its k-point to the true top, and the gap of 6.3 eV is HSE06's by our DFT code.", "As the Fermi level rises through the gap, the defect's charge goes from +1 to 0, then −1. (+1/0) lies 0.52 eV above the valence-band top and 5.74 eV below the conduction-band bottom. (0/−1) lies 0.58 eV above the valence-band top and 5.68 eV below the conduction-band bottom.", "Counting from the valence-band top, the study from r²SCAN's energies, in the same gap, has (0/−1) at 0.83 eV. That study's energy at a charge of 0 isn't plain r²SCAN's, whose self-interaction tends to spread a carrier. The trapped hole's energy is taken from its orbital, as calculated in the same structure without that carrier.", "At a charge of −1, it has 6 O at 2.07 Å, where Ga had 6 O at 2.00 Å. At a charge of 0, with one unpaired electron and 79% of the atoms' spin on two O, it has 6 O at 2.04 to 2.17 Å, where Ga had 6 O at 2.00 Å. At a charge of +1, it has 6 O at 1.93 to 2.08 Å, where Ga had 6 O at 2.00 Å, and lies 0.3 Å off the site.", "With self-interaction taken out, the study in r²SCAN traps a hole 0.83 eV from the valence-band top, at a charge of 0. Methods can differ by half an eV or more on such a carrier, even on one structure.", "No starting structure put a second hole into the first one's distortion, so a state with two may lie lower than any here, which would deepen its level or add one.", "The charge 0 is stable by only 0.03 eV, which is within this method's error, so it may not be stable at all. In the study in r²SCAN, the last hole at a charge of +1 is bound hardly more deeply, if at all, than one that traps itself in the perfect crystal, which gains 0.46 eV with its self-interaction avoided. So it may belong or pass to the host, and that charge may not be stable. HSE06 often makes so wide a gap too narrow, by a few tenths of an eV or, in the widest, by over 2 eV, so levels may lie further from one edge or both than is given, and one just inside the true gap may be missed.", "The remaining notes are on the crystal's structure and ground state.", "Learned potentials relaxed some other structures of this formula and put them higher, and DFT didn't calculate them, so one may still be lower."]}, "run_times": {"this_property": ["Our DFT code, r²SCAN single point (20 atoms, 54 k-points): 9 s on 4 vCPUs (Intel Xeon Platinum 8259CL).", "Our DFT code, HSE06 single point with band energies (20 atoms, 3×3×3 k-mesh, bands at 4 k-points): 95 s on 16 vCPUs (Intel Xeon).", "Our DFT code, r²SCAN single point with band energies (20 atoms, 81 k-points, bands at 4 k-points): 8 s on 4 vCPUs (Intel Xeon 6975P-C).", "Our DFT code, r²SCAN DFPT Γ-point phonons, permittivity and Born charges with their ground state (20 atoms, 54 k-points, further k-points of its own for the field's response): 75 s on 4 vCPUs (AMD EPYC 9R45).", "pydefect, finite-size charge corrections, 13 runs: 2 to 3 s each on 4 vCPUs, summing to 31 s.", "Its runs, timed or not, include those on the perfect crystal, and the semilocal search for the defect's structures."]}}